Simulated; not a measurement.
{"material": "CoSi on AlAs(001)", "family": "semiconductors under one contact", "design": {"semiconductor": "AlAs", "face": "(001)", "contact": "CoSi"}, "name": "CoSi on AlAs(001)", "semiconductor": "AlAs", "semiconductor_face": "(001)", "contact": "CoSi", "contact_structure": "FeSi type", "contact_space_group": "P2_13", "spin": "none, so any magnetic order is left out", "terminating_element": null, "segregated_element": null, "method": "Periodic cells of alternating semiconductor and contact, each with two interfaces and its own orientation of the contact, which takes the strain. The learned potential PET-MAD chose each cell's endings and arrangement. Our DFT code then relaxed all but the semiconductor's middle in r²SCAN (PAW, 480 eV). A barrier joins r²SCAN's Fermi level to the bulk's HSE06 band edges through the electrostatic potential in that middle, with spin–orbit coupling in the valence edge. It and the interface energy are means of the cell's two interfaces. The interface energy is against the bulk semiconductor and the strained contact, whose strain energy is the learned potential's, at the chemical potentials given, which are in the middle of any range that is left free, and against the pure element for any added atoms. That with no reservoir has each cell at the potentials that favour it least, of those that the two crystals allow. A relaxation has settled once its forces are under 0.12 eV/Å and the next step promises under 0.03 eV, or once they are under 0.35 eV/Å and two steps have gained under 0.03 eV.", "check_against_measurements": {"summary": "The calculated electron barriers were compared with 84 published values, for cleanly laid metals and a few silicides on 16 semiconductors, and their difference between two semiconductors under one contact was 0.42 eV off (root mean square), or 0.38 eV without two partly finished cases. Diamond, SiC, GaN and ZnO were then set aside, as their barriers had been 0.6 to 1.2 eV off in separate checks of changing the contact, and on the other eleven it was 0.30 eV off, against 0.58 eV for predicting none, with barriers that were 0.16 eV too low on average, and nearly 0.4 eV on ZnS, ZnTe and CdTe. The difference between two contacts on one III–V crystal was worse than predicting none, and so was that between two nitrides or other such compounds on Si or Ge. On Ge, counting a later comparison, six of the seven contacts that were calculated under 0.35 eV measure 0.49 to 0.60. The ordered alloys, InAs, GaSb, AlSb, AlP, BP, BAs, BeTe, CdSe, the polar faces of CdS, compound contacts on any of these but Si and Ge, hole barriers, interface energies and the effect of changing the face are unchecked.", "properties": {"electron barrier": {"bar": "missed, with an error in a change of 0.42 eV, against a bar of 0.40 and 1.50 for predicting no change, once two partly finished cases are counted", "least_change_taken_as_resolved": "0.45 eV"}}, "failed": {"a barrier's change between two contacts on one III–V crystal": "an error in a change of 0.22 eV, against a bar of 0.40 and 0.17 for predicting no change", "a barrier's change between two nitrides or other such compounds on Si or Ge": "an error in a change of 0.36 eV, against a bar of 0.40 and 0.26 for predicting no change"}}, "notes": ["arsenic's chemical potential is against its layers as r²SCAN relaxed them, which lie much further apart than in grey arsenic", "every interface is clean and at 0 K; the search lets the outer 3 to 4 Å of each crystal mix, which for a reactive metal can take up most or all of the contact, as that may be only 11 Å thick", "the search is short and can miss the lowest arrangement, and the barriers have no image lowering or band bending", "the k-mesh is shifted to leave out the zone's centre, so states at a band's very edge aren't sampled; a negative barrier means that the Fermi level lies in the band, and its size is rough", "VASP supplied the band edges' small steps from the k-mesh to the true extrema, and the spin–orbit shift"], "electron_barrier_eV": 0.97, "hole_barrier_eV": 1.03, "hse06_band_gap_eV": 1.99, "interface_energy_J_per_m2": 1.87, "interface_energy_with_no_reservoir_J_per_m2": 2.23, "values_are": "means over the cells", "cells_without_a_result": 0, "barrier_standard_error_eV": 0.11, "barrier_standard_error_is": "from the difference between a cell's two interfaces", "chemical_potentials_against_the_elements_eV": {"Al": -0.63, "As": -0.63, "Co": -0.49, "Si": -0.49}, "cells": [{"contact_face": "(100)", "contact_strains_percent": [2.4, 2.4], "area_angstrom2": 80.6, "formula": "Al40As35Co48Si47", "electron_barrier_eV": 0.96, "hole_barrier_eV": 1.04, "interface_energy_J_per_m2": 1.84, "rough_electron_barriers_at_the_semiconductors_upper_and_lower_faces_from_the_field_in_its_middle_eV": [0.76, 1.16], "k_mesh": [4, 4, 1], "largest_force_eV_per_angstrom": 0.063, "relaxation_settled": true, "thickest_mixed_layer_angstrom": 0.0, "contact_atoms": 95, "contact_atoms_over_3.6_angstrom_from_the_semiconductors": 63, "structure_from_the_learned_potential": {"lattice_angstrom": [[4.014, 8.028, 0.0], [-8.028, 4.014, 0.0], [-3.926, 2.005, 34.769]], "species": ["Co", "Co", "Co", "Co", "Si", "Si", "Si", "Si", "Si", "Co", "Si", "Co", "Si", "Co", "Co", "Si", "Co", "Co", "Co", "Co", "Si", "Si", "Si", "Si", "Co", "Si", "Co", "Si", "Si", "Co", "Co", "Al", "Al", "Al", "Al", "Al", "As", "As", "As", "As", "As", "Al", "Al", "Al", "Al", "Al", "As", "As", "As", "As", "As", "Al", "Al", "Al", "Al", "Al", "As", "As", "As", "As", "As", "Al", "Al", "Al", "Al", "Al", "As", "As", "As", "As", "As", "Al", "Al", "Al", "Al", "Al", "As", "As", "As", "As", "As", "Al", "Al", "Al", "Al", "Al", "As", "As", "As", "As", "As", "Al", "Al", "Al", "Al", "Al", "As", "As", "As", "As", "As", "Al", "Al", "Al", "Al", "Al", "Co", "Si", "Co", "Si", "Co", "Si", "Si", "Co", "Si", "Si", "Si", "Si", "Co", "Co", "Co", "Co", "Si", "Co", "Co", "Si", "Co", "Co", "Si", "Si", "Si", "Si", "Si", "Si", "Co", "Co", "Co", "Co", "Co", "Co", "Co", "Co", "Si", "Si", "Si", "Si", "Si", "Si", "Si", "Si", "Co", "Co", "Co", "Co", "Co", "Co", "Co", "Co", "Si", "Si", "Si", "Si", "Si", "Si", "Si", "Si", "Co", "Co", "Co", "Co"], "cartesian_positions_angstrom": [[-0.216, 8.021, -14.525], [-6.259, 6.048, -14.512], [-2.209, 4.008, -14.517], [-4.259, 10.065, -14.506], [-4.422, 7.705, -14.45], [-2.395, 1.65, -14.431], [-6.422, 3.666, -14.423], [-0.365, 5.68, -14.39], [-2.151, 9.049, -13.745], [-4.33, 2.605, -13.678], [-4.126, 5.043, -13.668], [-2.348, 6.583, -13.638], [-0.124, 3.055, -13.59], [1.652, 4.648, -13.574], [-0.356, 0.566, -13.559], [1.894, 7.047, -13.498], [-3.916, 8.504, -12.414], [-5.947, 4.523, -12.387], [-2.003, 2.479, -12.34], [0.02, 6.493, -12.29], [-5.723, 6.918, -12.275], [-1.754, 4.821, -12.154], [0.241, 8.823, -12.15], [-3.813, 10.828, -12.004], [-1.736, 9.956, -11.742], [-1.981, 7.614, -11.597], [-3.772, 5.885, -11.535], [0.089, 1.451, -11.507], [-4.027, 3.474, -11.527], [0.209, 3.722, -11.467], [2.29, 7.994, -11.334], [2.022, 5.507, -11.073], [-1.941, 2.172, -9.988], [-5.557, 5.825, -9.927], [-2.513, 5.95, -9.635], [-1.933, 10.0, -9.567], [1.985, 4.037, -8.81], [2.024, 8.003, -8.814], [-2.001, 3.984, -8.352], [-6.014, 4.031, -8.317], [-2.018, 7.953, -8.296], [0.134, 7.973, -7.171], [3.894, 8.077, -7.166], [0.121, 4.018, -7.147], [-4.15, 8.077, -7.117], [-4.009, 3.982, -6.933], [0.018, 9.948, -5.66], [-4.033, 6.066, -5.663], [-4.05, 10.083, -5.707], [-0.002, 2.024, -5.698], [0.04, 6.004, -5.7], [2.007, 6.021, -4.257], [-2.007, 2.007, -4.257], [-2.007, 6.021, -4.257], [-2.007, 10.034, -4.257], [-6.021, 6.021, -4.257], [2.007, 8.028, -2.838], [-2.007, 4.014, -2.838], [-2.007, 8.028, -2.838], [-6.021, 4.014, -2.838], [2.007, 4.014, -2.838], [-4.014, 8.028, -1.419], [4.014, 8.028, -1.419], [0.0, 4.014, -1.419], [0.0, 8.028, -1.419], [-4.014, 4.014, -1.419], [-4.014, 10.034, 0.0], [0.0, 2.007, 0.0], [0.0, 6.021, 0.0], [-4.014, 2.007, 0.0], [-4.014, 6.021, 0.0], [-2.007, 6.021, 1.419], [-2.007, 10.034, 1.419], [-6.021, 6.021, 1.419], [2.007, 6.021, 1.419], [-2.007, 2.007, 1.419], [-2.007, 8.028, 2.838], [-6.021, 4.014, 2.838], [2.007, 4.014, 2.838], [2.007, 8.028, 2.838], [-2.007, 4.014, 2.838], [0.0, 4.014, 4.257], [0.0, 8.028, 4.257], [-4.014, 4.014, 4.257], [-4.014, 8.028, 4.257], [0.0, 0.0, 4.257], [-0.09, 6.009, 5.684], [-3.948, 2.032, 5.688], [-4.012, 5.988, 5.71], [-4.008, 10.04, 5.649], [0.007, 2.014, 5.719], [1.96, 6.013, 6.975], [-1.972, 10.092, 7.021], [-6.002, 5.98, 7.128], [-1.975, 2.067, 7.18], [-2.059, 5.937, 7.204], [-2.039, 8.072, 8.381], [2.025, 7.994, 8.413], [-5.984, 8.062, 8.422], [-6.07, 3.976, 8.613], [-1.961, 3.968, 8.836], [-3.988, 8.79, 9.663], [-0.02, 7.912, 9.706], [3.84, 7.689, 10.042], [0.33, 3.993, 10.178], [-4.151, 3.732, 10.205], [-2.068, 3.936, 11.558], [-0.329, 5.854, 11.64], [-4.082, 9.988, 11.689], [-2.362, 1.527, 11.734], [-6.124, 5.99, 11.747], [-4.364, 7.564, 11.797], [-6.326, 3.55, 11.824], [-0.084, 8.061, 11.911], [-2.071, 9.038, 12.342], [1.95, 7.003, 12.391], [-4.035, 5.094, 12.409], [-0.064, 2.925, 12.426], [-4.314, 2.635, 12.499], [-0.303, 0.537, 12.512], [1.682, 4.593, 12.559], [-2.279, 6.597, 12.624], [-1.65, 4.767, 13.78], [-1.849, 2.438, 13.804], [-3.844, 8.46, 13.836], [-5.714, 6.796, 13.846], [-5.852, 4.425, 13.853], [0.162, 6.437, 13.856], [-3.686, 10.802, 13.871], [0.343, 8.874, 13.933], [-3.934, 3.439, 14.645], [2.075, 5.428, 14.648], [0.078, 1.397, 14.647], [-1.927, 7.451, 14.674], [0.287, 3.865, 14.703], [-3.726, 5.894, 14.725], [2.321, 7.894, 14.734], [-1.693, 9.908, 14.745], [-4.151, 10.036, 15.965], [-0.133, 8.044, 15.98], [-6.156, 6.028, 15.956], [-2.137, 4.025, 15.938], [-4.317, 7.685, 16.009], [-0.313, 5.677, 16.006], [-6.319, 3.671, 16.018], [-2.297, 1.673, 16.01], [-2.04, 9.07, 16.84], [1.97, 7.053, 16.818], [-4.043, 5.05, 16.823], [-0.038, 3.044, 16.811], [1.744, 4.58, 16.872], [-2.27, 6.596, 16.893], [-0.252, 0.574, 16.878], [-4.267, 2.584, 16.892], [-3.84, 8.453, 18.108], [0.17, 6.455, 18.1], [-5.839, 4.443, 18.105], [-1.838, 2.451, 18.101], [-5.675, 6.795, 18.168], [-1.677, 4.795, 18.163], [-3.668, 10.808, 18.168], [0.328, 8.815, 18.177], [2.087, 5.416, 18.964], [-1.945, 7.444, 19.003], [0.081, 1.43, 18.96], [-3.951, 3.417, 19.004], [-3.717, 5.888, 19.045], [0.295, 3.885, 19.011], [-1.709, 9.895, 19.063], [2.303, 7.906, 18.992]]}, "structure_relaxed_in_r2scan": {"lattice_angstrom": [[4.014, 8.028, 0.0], [-8.028, 4.014, 0.0], [-3.904, 2.022, 34.751]], "species": ["Co", "Co", "Co", "Co", "Si", "Si", "Si", "Si", "Si", "Co", "Si", "Co", "Si", "Co", "Co", "Si", "Co", "Co", "Co", "Co", "Si", "Si", "Si", "Si", "Co", "Si", "Co", "Si", "Si", "Co", "Co", "Al", "Al", "Al", "Al", "Al", "As", "As", "As", "As", "As", "Al", "Al", "Al", "Al", "Al", "As", "As", "As", "As", "As", "Al", "Al", "Al", "Al", "Al", "As", "As", "As", "As", "As", "Al", "Al", "Al", "Al", "Al", "As", "As", "As", "As", "As", "Al", "Al", "Al", "Al", "Al", "As", "As", "As", "As", "As", "Al", "Al", "Al", "Al", "Al", "As", "As", "As", "As", "As", "Al", "Al", "Al", "Al", "Al", "As", "As", "As", "As", "As", "Al", "Al", "Al", "Al", "Al", "Co", "Si", "Co", "Si", "Co", "Si", "Si", "Co", "Si", "Si", "Si", "Si", "Co", "Co", "Co", "Co", "Si", "Co", "Co", "Si", "Co", "Co", "Si", "Si", "Si", "Si", "Si", "Si", "Co", "Co", "Co", "Co", "Co", "Co", "Co", "Co", "Si", "Si", "Si", "Si", "Si", "Si", "Si", "Si", "Co", "Co", "Co", "Co", "Co", "Co", "Co", "Co", "Si", "Si", "Si", "Si", "Si", "Si", "Si", "Si", "Co", "Co", "Co", "Co"], "cartesian_positions_angstrom": [[-0.233, 8.008, -14.499], [-6.27, 6.035, -14.489], [-2.224, 3.999, -14.498], [-4.275, 10.055, -14.479], [-4.44, 7.687, -14.444], [-2.414, 1.636, -14.433], [-6.445, 3.648, -14.422], [-0.388, 5.665, -14.398], [-2.168, 9.057, -13.737], [-4.348, 2.607, -13.662], [-4.141, 5.038, -13.661], [-2.374, 6.579, -13.63], [-0.145, 3.036, -13.603], [1.623, 4.643, -13.568], [-0.39, 0.559, -13.554], [1.869, 7.031, -13.502], [-3.925, 8.487, -12.406], [-5.955, 4.492, -12.382], [-2.024, 2.47, -12.332], [-0.008, 6.478, -12.284], [-5.745, 6.896, -12.275], [-1.767, 4.812, -12.145], [0.244, 8.8, -12.18], [-3.822, 10.804, -12.033], [-1.727, 9.952, -11.727], [-1.966, 7.607, -11.618], [-3.769, 5.902, -11.519], [0.091, 1.439, -11.53], [-4.034, 3.47, -11.515], [0.179, 3.71, -11.497], [2.296, 7.984, -11.345], [1.99, 5.487, -11.12], [-1.917, 2.185, -9.995], [-5.546, 5.844, -9.919], [-2.488, 5.96, -9.635], [-1.902, 10.02, -9.554], [2.005, 4.052, -8.8], [2.033, 8.025, -8.815], [-1.99, 3.992, -8.346], [-6.018, 4.048, -8.307], [-2.014, 7.963, -8.284], [0.142, 7.984, -7.174], [3.888, 8.088, -7.155], [0.136, 4.023, -7.149], [-4.152, 8.084, -7.114], [-4.004, 3.989, -6.933], [0.018, 9.953, -5.653], [-4.03, 6.073, -5.654], [-4.044, 10.088, -5.694], [-0.001, 2.034, -5.684], [0.041, 6.013, -5.694], [2.007, 6.021, -4.257], [-2.007, 2.007, -4.257], [-2.007, 6.021, -4.257], [-2.007, 10.034, -4.257], [-6.021, 6.021, -4.257], [2.007, 8.028, -2.838], [-2.007, 4.014, -2.838], [-2.007, 8.028, -2.838], [-6.021, 4.014, -2.838], [2.007, 4.014, -2.838], [-4.014, 8.028, -1.419], [4.014, 8.028, -1.419], [0.0, 4.014, -1.419], [0.0, 8.028, -1.419], [-4.014, 4.014, -1.419], [-4.014, 10.034, 0.0], [0.0, 2.007, 0.0], [0.0, 6.021, 0.0], [-4.014, 2.007, 0.0], [-4.014, 6.021, 0.0], [-2.007, 6.021, 1.419], [-2.007, 10.034, 1.419], [-6.021, 6.021, 1.419], [2.007, 6.021, 1.419], [-2.007, 2.007, 1.419], [-2.007, 8.028, 2.838], [-6.021, 4.014, 2.838], [2.007, 4.014, 2.838], [2.007, 8.028, 2.838], [-2.007, 4.014, 2.838], [0.0, 4.014, 4.257], [0.0, 8.028, 4.257], [-4.014, 4.014, 4.257], [-4.014, 8.028, 4.257], [0.0, 0.0, 4.257], [-0.091, 6.008, 5.678], [-3.952, 2.03, 5.681], [-4.011, 5.989, 5.701], [-4.006, 10.037, 5.654], [0.012, 2.011, 5.711], [1.959, 5.989, 6.984], [-1.966, 10.09, 7.038], [-5.999, 5.979, 7.134], [-1.975, 2.048, 7.174], [-2.061, 5.934, 7.203], [-2.041, 8.065, 8.391], [2.028, 7.975, 8.408], [-6.001, 8.041, 8.445], [-6.06, 3.99, 8.632], [-1.962, 3.947, 8.814], [-3.996, 8.777, 9.677], [-0.016, 7.856, 9.711], [3.832, 7.685, 10.065], [0.268, 4.015, 10.168], [-4.124, 3.728, 10.213], [-2.078, 3.914, 11.54], [-0.293, 5.874, 11.62], [-4.084, 9.974, 11.7], [-2.363, 1.539, 11.743], [-6.097, 5.98, 11.732], [-4.35, 7.553, 11.818], [-6.317, 3.542, 11.846], [-0.074, 8.084, 11.907], [-2.061, 9.052, 12.382], [1.954, 7.007, 12.415], [-4.013, 5.098, 12.403], [-0.054, 2.93, 12.407], [-4.315, 2.636, 12.502], [-0.299, 0.538, 12.457], [1.698, 4.595, 12.537], [-2.266, 6.615, 12.59], [-1.64, 4.782, 13.764], [-1.863, 2.451, 13.781], [-3.854, 8.473, 13.825], [-5.716, 6.807, 13.849], [-5.869, 4.447, 13.84], [0.146, 6.445, 13.845], [-3.698, 10.82, 13.878], [0.342, 8.882, 13.936], [-3.934, 3.452, 14.639], [2.078, 5.433, 14.636], [0.073, 1.407, 14.63], [-1.921, 7.451, 14.658], [0.297, 3.865, 14.663], [-3.722, 5.894, 14.687], [2.318, 7.884, 14.698], [-1.697, 9.911, 14.72], [-4.132, 10.043, 15.968], [-0.121, 8.051, 15.976], [-6.142, 6.042, 15.955], [-2.117, 4.038, 15.931], [-4.311, 7.687, 16.009], [-0.311, 5.676, 16.002], [-6.319, 3.679, 16.013], [-2.29, 1.683, 16.001], [-2.045, 9.076, 16.827], [1.964, 7.058, 16.802], [-4.046, 5.057, 16.802], [-0.042, 3.054, 16.796], [1.737, 4.597, 16.84], [-2.279, 6.612, 16.861], [-0.263, 0.594, 16.844], [-4.275, 2.603, 16.859], [-3.851, 8.455, 18.113], [0.15, 6.456, 18.104], [-5.852, 4.445, 18.108], [-1.856, 2.451, 18.105], [-5.672, 6.806, 18.158], [-1.676, 4.799, 18.153], [-3.668, 10.815, 18.161], [0.329, 8.82, 18.166], [2.088, 5.426, 18.939], [-1.943, 7.44, 18.986], [0.081, 1.434, 18.936], [-3.945, 3.418, 18.98], [-3.713, 5.872, 19.022], [0.311, 3.877, 18.989], [-1.699, 9.884, 19.044], [2.315, 7.901, 18.968]]}}, {"contact_face": "(100)", "contact_strains_percent": [2.4, 2.4], "area_angstrom2": 80.6, "formula": "Al40As35Co48Si47", "electron_barrier_eV": 0.97, "hole_barrier_eV": 1.02, "interface_energy_J_per_m2": 1.9, "rough_electron_barriers_at_the_semiconductors_upper_and_lower_faces_from_the_field_in_its_middle_eV": [1.08, 0.87], "k_mesh": [4, 4, 1], "largest_force_eV_per_angstrom": 0.05, "relaxation_settled": true, "thickest_mixed_layer_angstrom": 0.0, "contact_atoms": 95, "contact_atoms_over_3.6_angstrom_from_the_semiconductors": 63, "structure_from_the_learned_potential": {"lattice_angstrom": [[4.014, 8.028, 0.0], [-8.028, 4.014, 0.0], [2.193, -1.138, 34.779]], "species": ["Co", "Co", "Co", "Co", "Si", "Si", "Si", "Si", "Si", "Co", "Co", "Si", "Co", "Si", "Si", "Co", "Co", "Co", "Co", "Co", "Si", "Si", "Si", "Si", "Co", "Si", "Si", "Co", "Si", "Co", "Si", "Co", "Al", "Al", "Al", "Al", "Al", "As", "As", "As", "As", "As", "Al", "Al", "Al", "Al", "Al", "As", "As", "As", "As", "As", "Al", "Al", "Al", "Al", "Al", "As", "As", "As", "As", "As", "Al", "Al", "Al", "Al", "Al", "As", "As", "As", "As", "As", "Al", "Al", "Al", "Al", "Al", "As", "As", "As", "As", "As", "Al", "Al", "Al", "Al", "Al", "As", "As", "As", "As", "As", "Al", "Al", "Al", "Al", "Al", "As", "As", "As", "As", "As", "Al", "Al", "Al", "Al", "Al", "Co", "Co", "Co", "Si", "Si", "Si", "Co", "Si", "Si", "Si", "Si", "Co", "Co", "Co", "Co", "Si", "Co", "Si", "Co", "Co", "Si", "Co", "Si", "Si", "Si", "Si", "Si", "Co", "Co", "Co", "Co", "Co", "Co", "Co", "Co", "Si", "Si", "Si", "Si", "Si", "Si", "Si", "Si", "Co", "Co", "Co", "Co", "Co", "Co", "Co", "Co", "Si", "Si", "Si", "Si", "Si", "Si", "Si", "Si", "Co", "Co", "Co", "Co"], "cartesian_positions_angstrom": [[-6.181, 3.425, -14.762], [-4.157, 7.453, -14.76], [-0.137, 5.449, -14.71], [-2.155, 1.431, -14.702], [-3.817, 3.272, -14.669], [2.216, 5.274, -14.659], [-1.809, 7.271, -14.652], [0.211, 1.268, -14.643], [-5.175, 5.528, -13.936], [1.252, 3.336, -13.886], [-0.738, 9.326, -13.878], [-3.184, 9.539, -13.856], [3.302, 7.322, -13.852], [0.826, 7.527, -13.843], [-1.195, 3.542, -13.801], [-2.716, 5.32, -13.773], [-4.616, 3.726, -12.622], [-2.624, 7.709, -12.573], [-0.628, 1.718, -12.516], [1.447, 5.686, -12.506], [-3.027, 1.947, -12.418], [-0.874, 5.877, -12.404], [-4.952, 7.928, -12.413], [-6.97, 3.905, -12.342], [-6.088, 5.944, -11.921], [2.411, 7.726, -11.816], [-1.56, 9.673, -11.799], [0.028, 7.887, -11.756], [0.446, 3.657, -11.719], [-4.005, 9.976, -11.703], [-3.825, 5.703, -11.684], [-1.955, 3.916, -11.578], [-1.71, 1.867, -10.2], [-2.002, 6.323, -10.157], [2.336, 5.844, -10.039], [-5.906, 5.992, -9.723], [-2.778, 10.068, -9.687], [-1.968, 4.052, -8.821], [2.032, 7.98, -8.607], [-2.049, 8.068, -8.436], [-5.974, 8.037, -8.41], [-6.061, 3.979, -8.393], [-3.931, 3.96, -7.199], [-0.056, 4.041, -7.181], [0.032, 8.054, -7.133], [3.955, 8.066, -7.03], [-4.0, 7.986, -6.97], [0.029, 10.036, -5.704], [-4.004, 5.932, -5.681], [-4.019, 10.045, -5.649], [-0.023, 2.07, -5.686], [-0.008, 6.03, -5.723], [2.007, 6.021, -4.257], [-2.007, 2.007, -4.257], [-2.007, 6.021, -4.257], [-2.007, 10.034, -4.257], [-6.021, 6.021, -4.257], [2.007, 8.028, -2.838], [-2.007, 4.014, -2.838], [-2.007, 8.028, -2.838], [-6.021, 4.014, -2.838], [2.007, 4.014, -2.838], [-4.014, 8.028, -1.419], [4.014, 8.028, -1.419], [0.0, 4.014, -1.419], [0.0, 8.028, -1.419], [-4.014, 4.014, -1.419], [-4.014, 10.034, 0.0], [0.0, 2.007, 0.0], [0.0, 6.021, 0.0], [-4.014, 2.007, 0.0], [-4.014, 6.021, 0.0], [-2.007, 6.021, 1.419], [-2.007, 10.034, 1.419], [-6.021, 6.021, 1.419], [2.007, 6.021, 1.419], [-2.007, 2.007, 1.419], [-2.007, 8.028, 2.838], [-6.021, 4.014, 2.838], [2.007, 4.014, 2.838], [2.007, 8.028, 2.838], [-2.007, 4.014, 2.838], [0.0, 4.014, 4.257], [0.0, 8.028, 4.257], [-4.014, 4.014, 4.257], [-4.014, 8.028, 4.257], [0.0, 0.0, 4.257], [-0.016, 6.02, 5.696], [-4.052, 1.988, 5.663], [-4.003, 6.06, 5.702], [-4.061, 9.997, 5.706], [0.087, 2.023, 5.663], [-1.97, 2.017, 6.942], [-2.051, 9.884, 7.111], [-2.014, 6.148, 7.14], [1.957, 5.907, 7.165], [-5.97, 6.156, 7.176], [-5.95, 3.986, 8.294], [1.974, 8.039, 8.325], [-1.984, 4.032, 8.352], [-6.006, 8.056, 8.814], [-2.042, 7.993, 8.82], [-8.007, 4.087, 9.563], [-3.945, 3.492, 9.632], [0.181, 8.486, 9.953], [-0.174, 4.147, 9.986], [-3.58, 8.091, 11.063], [2.004, 4.338, 11.348], [-1.786, 6.317, 11.438], [-3.875, 2.271, 11.54], [-1.518, 2.034, 11.551], [0.528, 6.162, 11.527], [-5.654, 4.101, 11.57], [0.074, 0.312, 11.734], [3.09, 6.325, 12.01], [-2.949, 4.379, 12.148], [1.074, 2.349, 12.159], [-1.078, 8.41, 12.26], [-4.546, 6.104, 12.295], [-0.528, 4.09, 12.336], [1.458, 8.124, 12.384], [-2.513, 10.199, 12.417], [-2.734, 6.793, 13.518], [-4.403, 8.615, 13.548], [1.307, 4.755, 13.577], [-0.357, 6.588, 13.616], [-2.377, 2.602, 13.642], [-4.731, 2.775, 13.658], [-6.384, 4.616, 13.697], [-0.783, 0.77, 13.737], [-5.353, 6.538, 14.395], [-3.41, 10.527, 14.436], [-1.367, 4.522, 14.432], [0.624, 8.514, 14.448], [-3.828, 4.746, 14.507], [-1.846, 8.734, 14.512], [2.176, 6.722, 14.526], [0.181, 2.748, 14.532], [2.05, 4.296, 15.726], [0.032, 0.287, 15.782], [-1.979, 6.316, 15.712], [-3.973, 2.29, 15.753], [0.382, 6.128, 15.786], [-1.618, 2.137, 15.81], [-3.646, 8.148, 15.76], [-5.627, 4.133, 15.811], [3.018, 6.4, 16.61], [1.022, 2.398, 16.61], [-0.999, 8.406, 16.601], [-2.993, 4.411, 16.595], [-0.524, 4.18, 16.675], [1.483, 8.188, 16.677], [-4.543, 6.195, 16.656], [-2.54, 10.196, 16.669], [-4.405, 8.622, 17.885], [-6.41, 4.611, 17.901], [-0.385, 6.609, 17.882], [-2.391, 2.612, 17.895], [1.281, 4.769, 17.956], [-0.733, 0.76, 17.975], [-2.739, 6.786, 17.929], [-4.752, 2.768, 17.944], [-5.393, 6.525, 18.755], [-3.377, 10.534, 18.768], [-1.354, 4.514, 18.772], [0.629, 8.52, 18.752], [2.191, 6.73, 18.824], [0.182, 2.734, 18.838], [-1.833, 8.744, 18.806], [-3.841, 4.74, 18.785]]}, "structure_relaxed_in_r2scan": {"lattice_angstrom": [[4.014, 8.028, 0.0], [-8.028, 4.014, 0.0], [2.196, -1.135, 34.759]], "species": ["Co", "Co", "Co", "Co", "Si", "Si", "Si", "Si", "Si", "Co", "Co", "Si", "Co", "Si", "Si", "Co", "Co", "Co", "Co", "Co", "Si", "Si", "Si", "Si", "Co", "Si", "Si", "Co", "Si", "Co", "Si", "Co", "Al", "Al", "Al", "Al", "Al", "As", "As", "As", "As", "As", "Al", "Al", "Al", "Al", "Al", "As", "As", "As", "As", "As", "Al", "Al", "Al", "Al", "Al", "As", "As", "As", "As", "As", "Al", "Al", "Al", "Al", "Al", "As", "As", "As", "As", "As", "Al", "Al", "Al", "Al", "Al", "As", "As", "As", "As", "As", "Al", "Al", "Al", "Al", "Al", "As", "As", "As", "As", "As", "Al", "Al", "Al", "Al", "Al", "As", "As", "As", "As", "As", "Al", "Al", "Al", "Al", "Al", "Co", "Co", "Co", "Si", "Si", "Si", "Co", "Si", "Si", "Si", "Si", "Co", "Co", "Co", "Co", "Si", "Co", "Si", "Co", "Co", "Si", "Co", "Si", "Si", "Si", "Si", "Si", "Co", "Co", "Co", "Co", "Co", "Co", "Co", "Co", "Si", "Si", "Si", "Si", "Si", "Si", "Si", "Si", "Co", "Co", "Co", "Co", "Co", "Co", "Co", "Co", "Si", "Si", "Si", "Si", "Si", "Si", "Si", "Si", "Co", "Co", "Co", "Co"], "cartesian_positions_angstrom": [[-6.195, 3.436, -14.737], [-4.182, 7.456, -14.722], [-0.151, 5.455, -14.68], [-2.169, 1.442, -14.674], [-3.824, 3.272, -14.652], [2.206, 5.272, -14.652], [-1.82, 7.26, -14.626], [0.204, 1.263, -14.638], [-5.196, 5.528, -13.926], [1.228, 3.326, -13.87], [-0.751, 9.312, -13.875], [-3.192, 9.538, -13.855], [3.285, 7.303, -13.848], [0.815, 7.524, -13.852], [-1.202, 3.536, -13.803], [-2.746, 5.298, -13.75], [-4.643, 3.73, -12.598], [-2.637, 7.716, -12.546], [-0.621, 1.715, -12.505], [1.434, 5.686, -12.487], [-3.032, 1.97, -12.426], [-0.886, 5.878, -12.383], [-4.961, 7.918, -12.417], [-6.978, 3.897, -12.368], [-6.124, 5.949, -11.913], [2.399, 7.735, -11.845], [-1.548, 9.685, -11.812], [0.04, 7.903, -11.763], [0.435, 3.662, -11.711], [-4.029, 9.986, -11.715], [-3.841, 5.728, -11.675], [-1.936, 3.912, -11.568], [-1.717, 1.889, -10.198], [-2.052, 6.261, -10.123], [2.351, 5.861, -10.038], [-5.893, 6.005, -9.724], [-2.784, 10.056, -9.713], [-1.953, 4.04, -8.788], [2.031, 7.992, -8.603], [-2.025, 8.066, -8.45], [-5.954, 8.044, -8.406], [-6.057, 3.974, -8.412], [-3.939, 3.963, -7.196], [-0.034, 4.039, -7.172], [0.035, 8.065, -7.13], [3.967, 8.069, -7.038], [-3.975, 7.989, -6.978], [0.026, 10.044, -5.691], [-4.004, 5.934, -5.677], [-4.013, 10.049, -5.648], [-0.02, 2.067, -5.676], [-0.005, 6.034, -5.716], [2.007, 6.021, -4.257], [-2.007, 2.007, -4.257], [-2.007, 6.021, -4.257], [-2.007, 10.034, -4.257], [-6.021, 6.021, -4.257], [2.007, 8.028, -2.838], [-2.007, 4.014, -2.838], [-2.007, 8.028, -2.838], [-6.021, 4.014, -2.838], [2.007, 4.014, -2.838], [-4.014, 8.028, -1.419], [4.014, 8.028, -1.419], [0.0, 4.014, -1.419], [0.0, 8.028, -1.419], [-4.014, 4.014, -1.419], [-4.014, 10.034, 0.0], [0.0, 2.007, 0.0], [0.0, 6.021, 0.0], [-4.014, 2.007, 0.0], [-4.014, 6.021, 0.0], [-2.007, 6.021, 1.419], [-2.007, 10.034, 1.419], [-6.021, 6.021, 1.419], [2.007, 6.021, 1.419], [-2.007, 2.007, 1.419], [-2.007, 8.028, 2.838], [-6.021, 4.014, 2.838], [2.007, 4.014, 2.838], [2.007, 8.028, 2.838], [-2.007, 4.014, 2.838], [0.0, 4.014, 4.257], [0.0, 8.028, 4.257], [-4.014, 4.014, 4.257], [-4.014, 8.028, 4.257], [0.0, 0.0, 4.257], [-0.019, 6.021, 5.683], [-4.054, 1.988, 5.662], [-4.005, 6.058, 5.696], [-4.055, 10.002, 5.7], [0.092, 2.021, 5.655], [-1.966, 2.014, 6.936], [-2.048, 9.882, 7.122], [-2.011, 6.151, 7.14], [1.956, 5.897, 7.15], [-5.972, 6.162, 7.182], [-5.939, 3.995, 8.308], [1.964, 8.03, 8.311], [-1.975, 4.028, 8.344], [-6.002, 8.064, 8.804], [-2.043, 7.994, 8.826], [-8.018, 4.07, 9.543], [-3.924, 3.466, 9.636], [0.189, 8.473, 9.967], [-0.149, 4.177, 9.98], [-3.562, 8.088, 11.122], [2.015, 4.351, 11.369], [-1.774, 6.313, 11.442], [-3.855, 2.264, 11.54], [-1.514, 2.021, 11.558], [0.558, 6.165, 11.544], [-5.636, 4.133, 11.591], [0.093, 0.321, 11.707], [3.073, 6.341, 12.057], [-2.947, 4.395, 12.143], [1.083, 2.365, 12.162], [-1.093, 8.42, 12.261], [-4.556, 6.1, 12.289], [-0.535, 4.084, 12.311], [1.468, 8.128, 12.394], [-2.516, 10.22, 12.4], [-2.745, 6.795, 13.528], [-4.405, 8.599, 13.536], [1.299, 4.743, 13.577], [-0.368, 6.577, 13.588], [-2.378, 2.591, 13.62], [-4.731, 2.775, 13.654], [-6.396, 4.603, 13.692], [-0.779, 0.763, 13.731], [-5.364, 6.537, 14.4], [-3.424, 10.531, 14.429], [-1.375, 4.517, 14.429], [0.604, 8.52, 14.446], [-3.832, 4.75, 14.482], [-1.851, 8.74, 14.486], [2.168, 6.718, 14.495], [0.18, 2.741, 14.494], [2.036, 4.315, 15.725], [0.021, 0.307, 15.787], [-1.988, 6.332, 15.707], [-3.98, 2.312, 15.757], [0.372, 6.131, 15.787], [-1.626, 2.138, 15.815], [-3.652, 8.153, 15.763], [-5.63, 4.132, 15.818], [3.008, 6.402, 16.598], [1.015, 2.398, 16.597], [-1.007, 8.405, 16.589], [-2.997, 4.41, 16.583], [-0.545, 4.171, 16.647], [1.455, 8.179, 16.649], [-4.558, 6.188, 16.636], [-2.566, 10.187, 16.642], [-4.415, 8.612, 17.89], [-6.416, 4.601, 17.909], [-0.394, 6.589, 17.896], [-2.398, 2.597, 17.906], [1.266, 4.769, 17.95], [-0.747, 0.76, 17.97], [-2.748, 6.784, 17.927], [-4.763, 2.764, 17.937], [-5.402, 6.53, 18.737], [-3.388, 10.541, 18.747], [-1.36, 4.515, 18.759], [0.619, 8.519, 18.736], [2.193, 6.735, 18.802], [0.189, 2.746, 18.82], [-1.828, 8.75, 18.784], [-3.836, 4.747, 18.766]]}}], "notes_on_the_results": {"notes": ["the search could add or remove atoms at the chemical potentials given, as if from a reservoir, and the interface energy includes what that gained; had the two crystals been their only source, with pure elements left over, the same cells would give 2.23 J/m², or less if those elements reacted in turn"]}, "run_times": ["structure search with the learned potential PET-MAD, 2 runs (170 atoms): 1,006 to 1,104 s each on 16 vCPUs (AMD EPYC).", "r²SCAN relaxation in our DFT code, 2 runs (170 atoms): 190 to 251 s each on 16 vCPUs (AMD EPYC).", "r²SCAN single point in our DFT code (170 atoms): 1,534 s on 16 vCPUs (AMD EPYC).", "r²SCAN single point in our DFT code (170 atoms): 242 s on 16 vCPUs (AMD EPYC)."]}